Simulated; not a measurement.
{"formula": "Mn3Pa2O8", "space_group": "C2/m", "property": "electric field gradients and quadrupole couplings", "method": {"name": "r²SCAN+U (U = 1.7 eV on Mn)", "program": "dft", "known_error": "In our tests on 74 crystals, none a known magnet or with a U, 83 quadrupole couplings lay typically 10% from the measured ones, but small ones can be far off, and in four salts with nearly degenerate d orbitals Fe's Mössbauer splittings were mostly 1.6 to 3 times too large."}, "notes": ["The gradients are for atoms at rest. Vzz is the tensor's principal value of largest size. A coupling is the size of eQVzz/h, for the isotope's tabulated quadrupole moment Q (Stone, IAEA, INDC(NDS)-0833, 2021). A site's number counts its element's sites in the structure's order.", "Spin–orbit coupling is left out, which can move the gradients at and beside Pa. In our tests it moved some heavy elements' by next to nothing, and Bi's in Bi₂Se₃ by over half.", "The gradients are those of the magnetic state, whose order, uneven filling of the orbitals or slight distortion can give a site a gradient or an asymmetry that the structure's symmetry forbids. Where it makes a site's atoms differ, the largest is given. An NQR line leaves out the hyperfine field of that order, which would split it.", "The remaining notes are on the crystal's structure and ground state.", "Few compounds of Pa have been made, so a missing competing phase is likelier than usual.", "In our tests on oxides of divalent Mn or Ni, the gap in r²SCAN with a U was mostly too narrow, by up to 1.8 eV.", "r²SCAN+U can choose the wrong magnetic order, or give one to a crystal that really has none."], "caution": "Some of these results are doubtful; see the notes after them.", "structure": {"cell": {"a": 11.384, "b": 6.247, "c": 5.221, "beta": 111.12}, "sites": [["Mn", "2a", 0, 0, 0], ["Mn", "4h", 0, 0.2667, 0.5], ["Pa", "4i", 0.2705, 0, 0.8209], ["O", "4i", 0.1157, 0, 0.4397], ["O", "4i", 0.3858, 0, 0.5927], ["O", "8j", 0.1284, 0.2287, 0.9213]], "relaxed_in": "r²SCAN+U (U = 1.7 eV on Mn)", "starting_structure": "a calculated one from the Alexandria database"}, "values": {"sites": {"Mn1": {"Vzz_1e21_V_per_m2": -1.65, "asymmetry": 0.92, "Vzz_axis": "along a", "isotope": "55Mn", "quadrupole_coupling_size_MHz": 13.1, "highest_NQR_line_MHz": 3.52}, "Mn2": {"Vzz_1e21_V_per_m2": 0.86, "asymmetry": 0.23, "Vzz_axis": "at 67° to its shortest bond (to O)", "isotope": "55Mn", "quadrupole_coupling_size_MHz": 6.9, "highest_NQR_line_MHz": 2.05}, "Pa": {"Vzz_1e21_V_per_m2": null}, "O1": {"Vzz_1e21_V_per_m2": 1.66, "asymmetry": 0.96, "isotope": "17O", "quadrupole_coupling_size_MHz": 1.03, "highest_NQR_line_MHz": 0.274}, "O2": {"Vzz_1e21_V_per_m2": -2.18, "asymmetry": 0.39, "isotope": "17O", "quadrupole_coupling_size_MHz": 1.35, "highest_NQR_line_MHz": 0.394}, "O3": {"Vzz_1e21_V_per_m2": 0.7, "asymmetry": 0.72, "isotope": "17O", "quadrupole_coupling_size_MHz": 0.43, "highest_NQR_line_MHz": 0.119}}}, "ground_state": {"method": "r²SCAN+U", "program": "dft", "energy_above_hull_meV_per_atom": 92, "magnetic_order": "antiferromagnetic"}, "notes_on_the_results": {"notes": ["In 10²¹ V/m², Vzz comes out as −49.4 (asymmetry 0.23) at Pa. That isn't given as a value, since the f shell may be partly filled, and this calculation can't be relied on for which of its orbitals are filled.", "By Löwdin's projections, Mn1's d orbitals hold 5.22 electrons, and dxy + dx²−y² − (dxz + dyz)/2 − dz² is −0.01, with z along the axis of Vzz; Mn2's d orbitals hold 5.24 electrons, and dxy + dx²−y² − (dxz + dyz)/2 − dz² is +0.01, with z along the axis of Vzz. These counts move charge from anions to cations, so they compare only between sites with like neighbours, and to about 0.03 electron. A positive imbalance makes Vzz more positive, but uneven p orbitals, which aren't counted, often outweigh it.", "Where the asymmetry is near 1, Vzz's sign and axis say little."]}, "run_times": {"this_property": ["r²SCAN+U single point with electric field gradients (26 atoms, 126 k-points, spin-polarised): 34 s on 16 vCPUs (AMD EPYC).", "r²SCAN+U single point (26 atoms, 126 k-points, spin-polarised): 1.8 min on 16 vCPUs (Intel Xeon).", "Together these used 38 vCPU-minutes."]}}